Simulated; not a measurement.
{"formula": "Li2O", "space_group": "Fm-3m", "property": "relaxed structure and ground state", "method": {"name": "optB86b-vdW", "program": "VASP 6.6.1", "in_general": "The crystal is relaxed with density functional theory in VASP, a plane-wave PAW code, using optB86b-vdW, a nonlocal van der Waals functional, with spin. DFT starts from a learned potential's guess (PET-MAD or PET-OMat) where that lies near the starting structure, and from the starting structure too where the guess goes far. A few collinear magnetic orders are tried wherever a moment survives, and the relaxation keeps the starting symmetry unless such an order lowers it. All this is at 0 K, for perfectly ordered crystals, without zero-point energy, spin–orbit coupling or a Hubbard U. VASP gives the energies, forces and stresses, and our own optimiser moves the atoms and the cell, with the stress corrected for the finite cutoff."}, "values": {"volume_Å3_per_atom": 8.13, "density_g_per_cm3": 2.03, "formation_energy_eV_per_atom": -1.964, "band_gap_eV": 5.06, "least_direct_gap_eV": 5.42, "magnetic_order": "none"}, "structure": {"cell": {"a": 4.604}, "sites": [["Li", "8c", 0.25, 0.25, 0.25], ["O", "4a", 0, 0, 0]], "relaxed_in": "optB86b-vdW", "starting_structure": "a measured one from the Crystallography Open Database", "before_relaxation": {"space_group": "Fm-3m", "cell": {"a": 4.614}, "sites": [["Li", "8c", 0.25, 0.25, 0.25], ["O", "4a", 0, 0, 0]]}}, "measured": ["Measured at an unlisted temperature: a = 4.614 Å (David et al., Journal of the American Chemical Society, 2007; COD 4121514). The relaxed volume is 0.7% smaller."], "notes_on_the_results": {"notes": ["Relaxed Li₂O: space group Fm-3m, 3 atoms in the primitive cell, 8.13 Å³ per atom, 2.03 g/cm³", "Neighbours: Li has 4 O at 1.99 Å [LiO₄ tetrahedron]. O has 8 Li at 1.99 Å [OLi₈ cube]. The shortest Li–Li distance is 2.30 Å.", "Formation energy: −1.964 eV per atom, from bcc Li (space group Im-3m) and O₂ molecules.", "Magnetism: no moments survive from a start with parallel spins.", "Band gap (optB86b-vdW): 5.06 eV, indirect, from Γ to X. The least direct gap is 5.42 eV, at Γ."]}, "run_times": {"this_calculation": ["VASP, optB86b-vdW single point, 2 runs (3 atoms): 9 s (6×6×6 k-mesh, spin-polarised, light settings) and 9 s (9×9×9 k-mesh) on 16 vCPUs (AMD EPYC).", "The learned potential PET-OMat, finite-difference Hessian to precondition DFT's relaxation (3 atoms): 10 s on 4 vCPUs (AMD EPYC).", "VASP, optB86b-vdW relaxation (3 atoms, 6×6×6 k-mesh, 3 steps): 15 s on 16 vCPUs (AMD EPYC).", "VASP, optB86b-vdW single point with band energies (3 atoms, 7×7×7 k-mesh, bands at 121 k-points): 16 s on 16 vCPUs (Intel Xeon).", "Together these used 14 vCPU-minutes."]}}